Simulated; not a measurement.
{"formula": "LiInGe", "space_group": "F-43m", "property": "orbital make-up of the electronic states", "method": {"name": "r²SCAN, with Löwdin's projections of the states", "program": "our DFT code", "known_error": "In our tests on 61 crystals, our DFT code and VASP agreed within 0.05 eV on a centre and 1 point on a share nine times in ten, but another choice of orbitals often changes a share by 10 to 60% of itself, and typically moves a centre by 0.1 eV, or by 0.3 for an early metal's d and 0.7 for a metal's p."}, "notes": ["Our DFT code projects the states on free atoms' orbitals, made orthogonal by Löwdin's method, and our own script averages over energy, so counts and shares are approximate.", "A shell's centre is the mean energy of the middle 80% of its filled states, over all its element's atoms, and its marks are the means around their 10% and 90% points. Its count includes its share of the bonds, so a formally empty shell has one too.", "Energies are from the Fermi level, and states are counted down to −17 eV. A shell may have gaps between its marks, so its centre is a mean and needn't be a level. Weight in a distant band can pull a mark far out, and the centre too.", "Densities of states are of both spins, and are converged to about 5%, except beside narrow peaks and in dips. Those at the Fermi level are averaged over about 0.1 eV, so beside a steep edge they take in its tail.", "The rest of the states lies in shells that aren't named, such as most elements' outer s, or in no orbital, as between the atoms. Most metals' empty p shells aren't projected on, so their neighbours' counts and shares take in part of that weight.", "These states are calculated without spin–orbit coupling, which would split In 5p."], "caution": "The crystal's structure or ground state is in some doubt; see the notes after the results.", "structure": {"cell": {"a": 6.319}, "sites": [["Li", "4a", 0, 0, 0], ["In", "4b", 0.5, 0.5, 0.5], ["Ge", "4c", 0.25, 0.25, 0.25]], "relaxed_in": "r²SCAN", "starting_structure": "a calculated one from the Materials Project"}, "values": {"filled_shells": {"In 5s": {"electrons_per_atom": 1.1, "centre_eV": -6.55, "lower_mark_eV": -10.2, "upper_mark_eV": -3.5}, "In 5p": {"electrons_per_atom": 2.0, "centre_eV": -4.08, "lower_mark_eV": -9.6, "upper_mark_eV": -1.6}, "Ge 4s": {"electrons_per_atom": 1.3, "centre_eV": -9.12, "lower_mark_eV": -10.6, "upper_mark_eV": -4.6}, "Ge 4p": {"electrons_per_atom": 3.3, "centre_eV": -3.14, "lower_mark_eV": -6.3, "upper_mark_eV": -1.2}}, "states_at_the_fermi_level_per_eV_per_atom": 0.001, "mean_states_per_eV_per_atom_in_ranges_from_the_fermi_level": {"−1.5 to 0 eV": 0.16, "−0.3 to 0 eV": 0.025, "0 to 0.3 eV": 0.0, "0 to 1.5 eV": 0.32}, "shares_at_the_fermi_level_percent": {"Ge 4p": 84, "In 5p": 12, "Ge 4s": 1, "In 5s": 1, "the rest": 3}, "states_at_the_fermi_level_per_eV_per_atom_of_its_element": {"In 5s": 0.0, "In 5p": 0.0, "Ge 4s": 0.0, "Ge 4p": 0.003}}, "ground_state": {"method": "r²SCAN", "program": "our DFT code", "energy_above_hull_meV_per_atom": 0, "magnetic_order": "none"}, "notes_on_the_results": {"notes": ["Within 1.5 eV of the Fermi level the density of states, per eV and atom and averaged over about 0.1 eV, is highest (0.87) at +1.35 eV. Unaveraged, it is under 0.002, as in a gap or a very light band, from about −0.05 to +0.35 eV.", "The remaining notes are on the crystal's structure and ground state.", "Learned potentials relaxed some other structures of this formula and put them higher, and DFT didn't calculate them, so one may still be lower.", "The ground state's bands, in r²SCAN, touch or overlap only slightly, and that functional can close a real gap."]}, "run_times": {"this_property": ["Our DFT code, r²SCAN single point with density of states (3 atoms, 10×10×10 k-mesh, 18×18×18 k-mesh for the density of states): 8 s on 4 vCPUs (AMD EPYC)."]}}